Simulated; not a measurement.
{"formula": "AgPSe3", "space_group": "C2/m", "property": "relaxed structure and formation energy", "method": {"name": "r²SCAN+rVV10", "program": "dft", "known_error": "On compounds with a large volume per atom in our tests, it missed measured formation enthalpies by 0.06 eV per atom and volumes by 1.7% on average. Its competing phases and elements may have used one too. Put on one zero, their energies agreed within 0.13 meV per atom in nine of ten, but about one magnetic run in fifty ended in another state."}, "notes": ["A learned potential took the relaxation's first steps, and DFT finished it. No distortion of lower symmetry was looked for, except any that an order of spins or orbitals brings, so the crystal may be unstable against one.", "The hull is built from a list of measured and predicted phases of these elements, in the same method. Most of those were relaxed by a learned potential and then loosely by DFT, which in a few left the potential's cell as it was.", "In our tests the cohesive energies of 22 transition metals missed by 0.4 eV per atom on average, and a compound carries its elements' errors in proportion.", "A label such as Se1 counts that element's sites, in the structure's order.", "The formation energy is relative to fcc Ag, black P (measured enthalpies usually start from red P or else from white P, which lies higher) and trigonal Se.", "Our list of phases has no other structure of this formula, so none was compared.", "r²SCAN+rVV10 puts Cu's and Ag's filled d levels too high, so such a compound's gap is typically 0.6 to 1.1 eV too narrow, and can close."], "caution": "Some of these results are doubtful; see the notes after them.", "values": {"formation_energy_eV_per_atom": -0.1, "energy_above_hull_meV_per_atom": 15, "cohesive_energy_eV_per_atom": 3.06, "band_gap_eV": 0.98, "gap_is_direct": false, "least_direct_gap_eV": 1.17, "density_g_per_cm3": 5.32, "volume_Å3_per_atom": 23.47, "magnetic_order": "none", "dimensions_of_bonding": 3, "is_polar": false, "nearest_neighbours_Å": {"P–Se": 2.16, "Ag–Se": 2.75}, "neighbours": {"Ag": "6 Se (2 at 2.75, 2 at 2.77 and 2 at 3.46 Å) and 1 Ag at 3.05 Å", "P": "4 Se (1 at 2.16, 1 at 2.20 and 2 at 2.30 Å)", "Se1": "2 P at 2.30 Å (86° apart) and 2 Ag at 3.46 Å", "Se2": "1 P at 2.20 Å and 2 Ag at 2.75 Å", "Se3": "1 P at 2.16 Å and 2 Ag at 2.77 Å"}, "shortest_distances_of_other_pairs_Å": {"Ag–P": 3.75}, "lowest_mixture_of_other_formulas": [{"formula": "Ag2PSe3", "space_group": "P2_12_12_1", "share_of_atoms": 0.6, "formation_energy_eV_per_atom": -0.162, "structure_is_from": "the Materials Project"}, {"formula": "P2Se7", "space_group": "P-1", "share_of_atoms": 0.338, "formation_energy_eV_per_atom": -0.041, "structure_is_by_analogy": true}, {"formula": "P2Se3", "space_group": "P2_1/c", "share_of_atoms": 0.062, "formation_energy_eV_per_atom": -0.069, "structure_is_by_analogy": true}], "energy_above_that_mixture_meV_per_atom": 15}, "structure": {"cell": {"a": 12.088, "b": 7.108, "c": 6.92, "beta": 127.87}, "sites": [["Ag", "4g", 0, 0.2142, 0], ["P", "4i", 0.1586, 0, 0.7263], ["Se", "4h", 0, 0.2378, 0.5], ["Se", "4i", 0.2187, 0, 0.0979], ["Se", "4i", 0.3235, 0, 0.6895]], "relaxed_in": "r²SCAN+rVV10", "before_relaxation": {"source": "a calculated one, made by putting other elements into a structure from the Materials Project or the Crystallography Open Database and relaxing it with the learned potential PET-OMat", "space_group": "C2/m", "cell": {"a": 11.841, "b": 7.327, "c": 7.5, "beta": 127.62}, "sites": [["Ag", "4g", 0, 0.2266, 0], ["P", "4i", 0.1555, 0, 0.7221], ["Se", "4h", 0, 0.2339, 0.5], ["Se", "4i", 0.2061, 0, 0.0607], ["Se", "4i", 0.3324, 0, 0.7023]]}}, "notes_on_the_results": {"notes": ["In a separate calculation of its elastic constants at 0 K, a strain lowered the structure's energy, so it came out mechanically unstable. These values are for it undistorted.", "No moments survive from a start with parallel spins.", "The band gap is indirect, from a point near k = (0.05, 0.19, 0.24) to a point near k = (0.71, 0, −0.23). The least direct gap lies at a point near k = (0, 0.33, 0.22). Here k is in the reciprocal axes of the conventional cell."]}, "run_times": {"relaxation_and_ground_state": ["r²SCAN+rVV10 single point (10 atoms, 48 k-points, spin-polarised): 14 s on 4 vCPUs (AMD EPYC).", "r²SCAN+rVV10 single point (10 atoms, 189 k-points): 7 s on 16 vCPUs (AMD EPYC).", "r²SCAN+rVV10 relaxation (10 atoms, 48 k-points, 9 steps): 10 s on 16 vCPUs (AMD EPYC).", "r²SCAN+rVV10 single point with band energies (10 atoms, 48 k-points, bands at 70 k-points): 9 s on 16 vCPUs (AMD EPYC).", "r²SCAN+rVV10 single point with band energies, 2 runs (10 atoms, 48 k-points): 12 s (bands at 30 k-points) and 16 s (bands at 42 k-points) on 4 vCPUs (AMD EPYC).", "Together these used 9.7 vCPU-minutes."]}}